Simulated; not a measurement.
{"film": "Mo", "face": "Mo(110)", "precursor": "MoF6", "co_reactants": ["HCHO"], "about": "A calculated cycle of thermal atomic layer deposition (ALD), in growth on one face of the film itself, so it says nothing of nucleation on another material. Its values are calculated, and use a measurement only where they say so. The precursor and the process may never have been tried, and volatility wasn't calculated. * marks an adsorbed species, (g) a gas and (s) a solid. Formulas show which atoms are joined, and no multiple bonds.", "caveat": "In rev-vdW-DF2's tests of this slab with Cl, CO and an adatom, a finer k-mesh than the energies' moved an energy of adsorption by up to 0.03 eV (1.5%), a wider cell (where the site was the same) by 0.02 eV (0.8%), and more held layers by 0.02 eV (0.9%), where the percentages are of those energies' mean size.", "series": ["Thermal ALD on Mo(110) with HCHO, in which the metal's precursor changes", "Thermal ALD on Mo(110) from MoF6, in which the co-reactant changes", "Thermal ALD from MoF6 and HCHO, in which the film or its face changes"], "conditions": "MoF6 at 10 Pa for 2 s, then HCHO at 100 Pa for 10 s, each followed by 5 s in vacuum.", "method": {"slab": "The slab was cut from the crystal at rev-vdW-DF2's lattice (a = 3.149 Å), and is 6.7 Å thick, with its lowest 50% of atoms held.", "dft": "Plane-wave PAW DFT in our DFT code. Each adsorbed fragment and each step was calculated alone on a slab about 11 to 14 Å wide. Learned potentials proposed poses and paths, and rev-vdW-DF2 gave the structures and the adsorbates' harmonic vibrations. r²SCAN+rVV10, optB88-vdW and RPBE are single points on those. optB88-vdW is close kin to rev-vdW-DF2, so their agreement shows little. RPBE has no dispersion, and can leave a molecule unbound on those structures, which acts as a false barrier to its landing, so its kinetics means little for bulky precursors.", "network": "The steps were listed by rule: the loss of each ligand, the scissions of small fragments, chosen transfers of H and of ligands, and the ways to volatile products. A step outside that list may be faster. A metal complex or silane that any of our cycles doses is taken only in the pose in which it lands, even where a step makes it on the face. Some have a form that is lower by 0.2 to about 2 eV, so such a step can be far too slow. No step here joins C* to C2*, which can matter. ", "rates": "Harmonic transition-state theory, on the adsorbates' own modes less a saddle's lowest, with those under 50 cm⁻¹ raised to that, and ideal gases with their full entropy. There's no tunnelling, and equivalent paths count once. Diffusion and a molecule's landing in its adsorbed state are assumed to have no barrier. An atom joins or leaves a solid, with no barrier, as a bare adatom. On a flat face a lone one usually lies well above the solid, so the last ligand may leave more easily at a real step or island. A metal atom can also do so with one of the face's O, as at a kink, and in a further run with one halogen. Either can give etching, which may or may not be real. Where DFT's layers of a compound film's own elements, or of Al or Zn, gather into islands, atoms also pass straight between those and the solids, which can speed etching as well as growth, though a step's values are a lone adatom's. Other atoms first have to leave theirs.", "simulation": "Our own mean-field rate equations, with 15 sites a nm² and nothing fitted to measurements, ran from the clean face for up to 100 cycles. Residues can go on building up for thousands, so even a growth that isn't marked as still changing may later fall, or stop. By-products never return, one with a metal, Si or B but no C or H leaves no faster than its vapour pressure in that functional allows (where it isn't also a reactant, and the calculated solids and 100 Pa of O2 can make it up; RPBE's is often many powers of ten above the others', and can give false etching), and the face keeps its structure. In a cycle, residues stay on top and block the face, and a solid that their chemical potentials favour is only noted. The precursor was also run by itself, on the steps that all its cycles on this face share, and once more with its metal's carbides, nitrides, oxides and phosphides free to grow and one atomic layer of the film within reach. Any carbon of its own can also become graphite, with no barrier, in a third such run, and in no other. In those three its own O, and its N except on a nitride, are crowded as its other fragments are. No other solid has a surface of its own, so the model can miss the growth of an oxide that ends a real window. The cycles ended sooner only where they repeated exactly, or were very slow to integrate. Any others are marked as still changing if their deposit varied by over 5% plus 0.005 atoms a nm² in the last 30, unless they swing. A swing's mean can depend on the time steps. Bare foreign adatoms that are under 1e-20 a site name no solid, unless the face also holds islands of them, or bare carbon chains.", "crowding": "A fragment's binding weakens as in DFT's layers of it, or of one with the same two or more atoms other than H, and steeply beyond the densest, which a small cell can make too sharp for a large ligand. Any other, and NH3, is raised by the layer's spreading pressure times its van der Waals footprint, and if it's volatile by at most its binding. Any attraction in DFT's layers is left out, unless single atoms gather into islands. A gas with a calculated vapour pressure counts as volatile above 1e-4 Pa, a sharp switch that can itself start or stop the growth. Only this cycle's own layers lend their curves, so another cycle on this face may crowd the same fragment differently. A molecule that may lie on top of the layer takes almost no room, so one that evaporates slowly can pile up past a layer. A metal complex's saddle is raised as its reactants are, and any other by the mean of its two sides. There are no hydrogen bonds between unlike species, so NH3 and H2O are hindered too much. In 5678 of our rev-vdW-DF2 calculations of a fragment or a saddle in a layer of another, made after this rule was chosen, the mean rise was 0.52 eV, and 0.80 eV by this rule, whose mean error was 0.50 eV (77% of the rises' mean size). 40% of those layers were of O, CO, Cl or F, and 75% on pure metals. A full layer can jam, since a step's products need their whole size in it, which can give a false lack of growth. Growth can be very sensitive to those sizes: making one residue 7% smaller cut one cycle's a hundredfold, and giving fragments that differ only in H their own sizes, in place of one, moved some onsets by over 200 K, in several functionals alike. The model also assumes that H crowds only H, that bare metal atoms crowd only each other, that a co-reactant's own O, N, halogen, Si, B, Al or Zn species crowd only each other (but for O beside a halide or oxide precursor), and that all the rest crowd each other. In DFT's layers those groups do crowd each other. The assumption stands in for a real layer's defects and for reactions on top of it, so the groups' amounts can add up to more than a real face holds. One further run has a single group."}, "checks_against_measurements": ["This model missed our pass mark against published processes (70% of each outcome right, and temperatures within 50 K, better than guessing their median and 75% in order). So did an earlier version, whose cases guided its changes. It ran at its own doses, on flat faces, and is fitted to no case, but wasn't built blind to any. Growth counted, self-limited or not, at any temperature that the paper tried, unless one foreign solid stayed favoured. The figures are rev-vdW-DF2's. Its new cases are too few for a pass. Of 6 processes that grew the metal, it grew it in 3, but all of those are just old cases with one more dose. In 6 that grew an oxide or a nitride, it grew no metal, but nothing else either. For 7 precursors, its temperatures of decomposition were a mean 219 K from the published ones (42% of the absolute temperature; +162 K with its sign), or 120 K (23%; +40 K) if their carbon can become graphite, against 85 K for guessing their median. Many of the published ones are only upper bounds, and one is disputed. On the old cases, which are no test of the changes, it grew the metal in 19 of the 24 that did (RPBE in 4, and rev-vdW-DF2 in 2 if every adsorbate crowds every other), and wrongly in 3 of the 11 that didn't. It was off by 78 K (16%; +58 K) in 18 lowest reported temperatures of growth, against 47 K for guessing, and by 267 K (50%; +255 K) in 8 of decomposition, or 126 K (24%; +37 K) with graphite, against 86 K. Temperatures outside 50 to 650 °C count as those ends, and without graphite 9 of the 15 precursors didn't decompose below 650 °C. Most of the processes that grew the metal burn the ligands of Ru, Rh or Ir, and none confirms the model's growth from a chloride, or of a silicide or an aluminide.", "Against the tabulated enthalpies of 26 whole reactions of 12 precursors (halides, carbonyls and RuO₄), for each molecule of precursor, the mean absolute error was 1.57 eV (47% of the mean size) in rev-vdW-DF2, 1.59 (47%) in r²SCAN+rVV10, 1.94 (57%) in optB88-vdW and 1.76 (52%) in RPBE. Every one was too far uphill in every method, so the methods' spread doesn't show this error. VASP repeated three of them in all but RPBE, and was a further 0.05 to 0.36 eV uphill (2% to 13% of the error). In rev-vdW-DF2, 93 differences between them of over 0.3 eV (5.1 on average) were 15% off, and 95% had the right sign. So rev-vdW-DF2 missed our pass mark (0.5 eV and 15%). For 3 that burn two precursors' ligands, the mean absolute error was 5.53 eV (8.9% of the mean size) in rev-vdW-DF2, 4.46 (7.1%) in r²SCAN+rVV10, 5.67 (9.1%) in optB88-vdW and 4.88 (7.8%) in RPBE. So rev-vdW-DF2 missed our pass mark (the same).", "Against 15 barriers of small molecules on Ru, Rh, Ir and NiAl, derived from measurements (three are those of functionals that match molecular beams, one of them RPBE), the mean absolute error was 0.41 eV (46% of the mean size) in rev-vdW-DF2, 0.50 (55%) in r²SCAN+rVV10, 0.35 (39%) in optB88-vdW and 0.16 (18%) in RPBE. On average rev-vdW-DF2 put the 7 from the gas 0.56 eV (77%) too low, the 5 splittings on the surface 0.29 eV (31%) too low and the 3 recombinations 0.28 eV (22%) too high. In rev-vdW-DF2, 29 differences between them of over 0.2 eV (0.87 on average) were 58% off, and 86% had the right sign. So rev-vdW-DF2 missed our pass mark (0.2 eV and 25%, with differences under 50% off and 85% right in sign). RPBE met it. Trends between faces are barely tested. No measured case had a halogen, a precursor or a large ligand, or was on Mo or a silicide.", "Against 9 binding energies of H, O and small molecules on Ru, Rh and Ir, derived from measurements, the mean absolute error was 0.33 eV (29% of the mean size) in rev-vdW-DF2, 0.49 (43%) in r²SCAN+rVV10, 0.33 (29%) in optB88-vdW and 0.29 (25%) in RPBE. In rev-vdW-DF2, all of them were too strong. RPBE's error is mostly that of NH₃ and two alkanes, which it binds too weakly or not at all. In rev-vdW-DF2, 7 differences between them of over 0.2 eV (0.61 on average) were 25% off, and 100% had the right sign. So rev-vdW-DF2 missed our pass mark (0.2 eV and 25%, with differences under 50% off and 85% right in sign). Trends between faces are barely tested. No measured case had a halogen, a precursor or a large ligand, or was on Mo or a compound."], "this_network": {"fragments": 51, "steps": {"with a saddle": 78, "with an estimated top": 2, "dropped, since a fragment of theirs falls apart by itself": 1, "left out for want of a value": 1}, "layers": 11, "left_out": ["MoF6* + H* → MoF5* + HF*"]}, "how_steps_are_given": "Each functional's list is the reaction energy and the barrier (electronic, in eV), and log10 of the rate constant per second at 200, 300 and 400 °C. All are for the bare face, and count from reactants that lie apart, so crowding changes them. A rate is the constant times each reactant's coverage, and a landing's is for one site at its dose's pressure. The bonds and the prefactor are rev-vdW-DF2's, and the prefactor goes with the electronic barrier at 300 °C. The lists of fastest steps rank only scissions, chosen transfers and desorption, and not additions or most other reverse steps, which may be faster.", "cycle": {"simulation": "rev-vdW-DF2's at 400 °C", "outcome": "no growth of Mo, with solid MoO2 favoured", "route": "A closed route for one unit of film, which doesn't run at any useful rate. It's pieced together from the commonest steps in any of that simulation's cycles, with a preference for taking up a co-reactant and for ordinary by-products.", "net": {"reaction": "MoF6(g) + 3 HCHO(g) → Mo(s) + 3 CO(g) + 6 HF(g)", "electronic energy, and free energy at 200, 300 and 400 °C with each gas at 1 bar, in eV": {"rev-vdW-DF2": [2.68, -0.82, -1.52, -2.22], "r²SCAN+rVV10": [2.92, -0.58, -1.28, -1.98], "optB88-vdW": [2.98, -0.52, -1.22, -1.92], "RPBE": [2.19, -1.32, -2.02, -2.71]}, "agreement": "The functionals agree on the sign at 300 °C, where they differ by up to 0.80 eV, or 53% of its mean size.", "by_other_methods": {"about": "Enthalpy at 298 K, partly from measurement. The gases and the solid's free atoms are in each method, in Gaussians, with rev-vdW-DF2's vibrations. The atoms condense by their elements' measured enthalpies of sublimation (CRC Handbook, 2000), and a compound forms from its elements in rev-vdW-DF2. It has no spin–orbit coupling, whose lowering of a heavy atom would put deposition further downhill. No rate or simulation uses it. Against the tabulated enthalpies of 12 reductions of gaseous halides and oxides by H₂, the mean absolute error was 0.46 eV (20% of the mean size) in ωB97M-V, 0.55 (23%) in ωB97M(2) and 0.35 (15%) in CCSD(T). So ωB97M-V missed our pass mark (0.5 eV and 15%). On the 26 reactions by which the slabs' methods were checked, the mean absolute error was 0.72 eV (21% of the mean size) in ωB97M-V, 0.85 (25%) in ωB97M(2) and 0.32 (9.4%) in CCSD(T). On the 3 that burn ligands, the mean absolute error was 1.68 eV (2.7% of the mean size) in ωB97M-V, 1.68 (2.7%) in ωB97M(2) and 0.32 (2.1%) in CCSD(T) (on the 1 that gave a value). No scored case had Rh or Ir.", "enthalpy_at_25_°C_eV": {"CCSD(T)": -1.12, "ωB97M-V": -0.54, "ωB97M(2)": -0.22}}}, "doses": [{"dose": "MoF6", "sum": "MoF6(g) → Mo(s) + 6 F*", "steps": [{"step": "MoF6(g) → MoF6*", "rev-vdW-DF2": [-2.59, 0.0, 3.7, 3.7, 3.7], "r²SCAN+rVV10": [-3.37, 0.0, 3.7, 3.7, 3.7], "optB88-vdW": [-2.81, 0.0, 3.7, 3.7, 3.7], "RPBE": [-1.46, 0.0, 3.7, 3.7, 3.7]}, {"step": "MoF6* → MoF5* + F*", "rev-vdW-DF2": [-1.88, 6.2, 7.4, 8.3], "r²SCAN+rVV10": [-1.93, 0.56, 7.2, 8.2, 9.0], "optB88-vdW": [-1.82, 0.61, 6.7, 7.8, 8.6], "RPBE": [-1.62, 0.3, 10.0, 10.5, 10.9], "bonds_at_the_saddle": "Mo–F 3.35 Å", "log10_prefactor": 13.1}, {"step": "MoF5* → MoF4* + F*, with no saddle by assumption", "note": "Many starts of MoF5* fell apart as they relaxed on the learned potential PET-MAD, so the simulation lets it split and rejoin with no saddle, beside any path that has one. DFT didn't test that.", "reaction_energy_eV": {"rev-vdW-DF2": -0.63, "r²SCAN+rVV10": -0.6, "optB88-vdW": -0.64, "RPBE": -0.44}}, {"step": "MoF4* → MoF3* + F*", "rev-vdW-DF2": [-0.1, 0.51, 7.5, 8.5, 9.1], "r²SCAN+rVV10": [-0.07, 0.53, 7.3, 8.3, 9.0], "optB88-vdW": [-0.1, 0.49, 7.7, 8.6, 9.3], "RPBE": [-0.23, 0.56, 7.0, 8.0, 8.7], "bonds_at_the_saddle": "Mo–F 2.97 Å", "log10_prefactor": 12.9}, {"step": "MoF3* → MoF2* + F*", "rev-vdW-DF2": [-0.44, 0.35, 9.0, 9.7, 10.1], "r²SCAN+rVV10": [-0.51, 0.34, 9.2, 9.8, 10.2], "optB88-vdW": [-0.47, 0.33, 9.2, 9.8, 10.3], "RPBE": [-0.25, 0.53, 7.1, 8.1, 8.8], "bonds_at_the_saddle": "Mo–F 2.26 Å", "log10_prefactor": 12.8}, {"step": "MoF2* → MoF* + F*", "rev-vdW-DF2": [0.3, 0.93, 4.0, 5.7, 6.9], "r²SCAN+rVV10": [0.25, 0.94, 3.9, 5.6, 6.8], "optB88-vdW": [0.3, 0.93, 4.0, 5.7, 7.0], "RPBE": [0.15, 0.79, 5.5, 6.9, 8.0], "bonds_at_the_saddle": "Mo–F 2.29 Å", "log10_prefactor": 13.9}, {"step": "MoF* → Mo* + F*", "rev-vdW-DF2": [0.16, 0.58, 6.5, 7.6, 8.3], "r²SCAN+rVV10": [0.12, 0.62, 6.1, 7.2, 8.0], "optB88-vdW": [0.13, 0.55, 6.8, 7.8, 8.5], "RPBE": [0.41, 0.72, 5.0, 6.3, 7.3], "bonds_at_the_saddle": "Mo–F 2.80 Å", "log10_prefactor": 12.7}, {"step": "Mo* → Mo(s)", "reaction_energy_eV": {"rev-vdW-DF2": -1.12, "r²SCAN+rVV10": -1.18, "optB88-vdW": -1.03, "RPBE": -0.99}}]}, {"dose": "HCHO", "sum": "3 HCHO(g) + 6 F* → 3 CO(g) + 6 HF(g)", "steps": [{"step": "HCHO(g) → HCHO*", "times": "3", "rev-vdW-DF2": [-2.39, 0.0, 5.2, 5.1, 5.1], "r²SCAN+rVV10": [-2.68, 0.0, 5.2, 5.1, 5.1], "optB88-vdW": [-2.33, 0.0, 5.2, 5.1, 5.1], "RPBE": [-1.57, 0.0, 5.2, 5.1, 5.1]}, {"step": "HCHO* → HCO* + H*", "times": "3", "rev-vdW-DF2": [-0.46, 0.41, 9.9, 10.5, 10.9], "r²SCAN+rVV10": [-0.49, 0.43, 9.7, 10.3, 10.8], "optB88-vdW": [-0.44, 0.43, 9.6, 10.3, 10.7], "RPBE": [-0.42, 0.42, 9.8, 10.4, 10.8], "bonds_at_the_saddle": "C–H 1.62 Å", "log10_prefactor": 14.1}, {"step": "HCO* → CO* + H*", "times": "3", "rev-vdW-DF2": [-0.12, 0.67, 7.5, 8.6, 9.4], "r²SCAN+rVV10": [-0.16, 0.69, 7.3, 8.4, 9.2], "optB88-vdW": [-0.1, 0.7, 7.2, 8.3, 9.2], "RPBE": [-0.27, 0.53, 9.0, 9.8, 10.4], "bonds_at_the_saddle": "C–H 1.42 Å", "log10_prefactor": 14.5}, {"step": "CO* → CO(g)", "times": "3", "rev-vdW-DF2": [1.97, 1.97, -4.7, -1.1, 1.4], "r²SCAN+rVV10": [2.17, 2.17, -6.7, -2.8, -0.1], "optB88-vdW": [1.91, 1.91, -4.0, -0.5, 1.8], "RPBE": [1.45, 1.45, 0.9, 3.5, 5.3], "log10_prefactor": 16.2}, {"step": "F* + H* → HF*", "times": "6", "rev-vdW-DF2": [1.68, 1.78, -4.8, -1.6, 0.7], "r²SCAN+rVV10": [1.88, 1.99, -7.1, -3.4, -0.9], "optB88-vdW": [1.73, 1.84, -5.5, -2.2, 0.2], "RPBE": [1.46, 1.62, -3.2, -0.2, 1.9], "bonds_at_the_saddle": "F–H 1.16 Å", "log10_prefactor": 14.1}, {"step": "HF* → HF(g)", "times": "6", "rev-vdW-DF2": [0.32, 0.32, 10.9, 11.4, 11.7], "r²SCAN+rVV10": [0.41, 0.41, 9.9, 10.6, 11.0], "optB88-vdW": [0.32, 0.32, 10.8, 11.3, 11.6], "RPBE": [0.05, 0.05, 13.0, 13.1, 13.1], "log10_prefactor": 14.2}]}]}, "competing_reactions": {"fastest_steps_of_each_reactant_and_ligand": {"MoF6*": [{"step": "MoF6* → MoF5* + F*", "values": "as above"}, {"step": "MoF6* → MoF6(g)", "rev-vdW-DF2": [2.59, 2.59, -11.7, -7.1, -3.8], "r²SCAN+rVV10": [3.37, 3.37, -20.0, -13.9, -9.7], "optB88-vdW": [2.81, 2.81, -14.0, -8.9, -5.4], "RPBE": [1.46, 1.46, 0.3, 2.9, 4.6], "log10_prefactor": 15.7}], "HCHO*": [{"step": "HCHO* → HCO* + H*", "values": "as above"}, {"step": "HCHO* → CH2* + O*", "rev-vdW-DF2": [-1.52, 0.41, 9.3, 10.0, 10.5], "r²SCAN+rVV10": [-1.65, 0.47, 8.7, 9.5, 10.1], "optB88-vdW": [-1.54, 0.39, 9.5, 10.1, 10.6], "RPBE": [-1.5, 0.42, 9.1, 9.9, 10.4], "bonds_at_the_saddle": "C–O 1.90 Å", "log10_prefactor": 13.6}, {"step": "HCHO* → HCHO(g)", "rev-vdW-DF2": [2.39, 2.39, -7.8, -3.4, -0.4], "r²SCAN+rVV10": [2.68, 2.68, -10.8, -5.9, -2.5], "optB88-vdW": [2.33, 2.33, -7.1, -2.9, 0.0], "RPBE": [1.57, 1.57, 1.0, 3.8, 5.8], "log10_prefactor": 17.6}]}, "the_precursor_alone": {"about": "One dose and purge of the precursor on the clean face at 400 °C, in rev-vdW-DF2's simulation.", "gases_given_off_less_taken_up_per_nm2": {"MoF6(g)": -2.5, "MoF5(g)": 0.13, "MoF4(g)": 0.0062}, "left_on_each_nm2": {"F*": 14}, "one_of_its_routes": "MoF6(g) → Mo(s) + 6 F*", "steps": [{"step": "MoF6(g) → MoF6*", "values": "as above"}, {"step": "MoF6* → MoF5* + F*", "values": "as above"}, {"step": "MoF5* → MoF4* + F*, with no saddle by assumption", "values": "as above"}, {"step": "MoF4* → MoF3* + F*", "values": "as above"}, {"step": "MoF3* → MoF2* + F*", "values": "as above"}, {"step": "MoF2* → MoF* + F*", "values": "as above"}, {"step": "MoF* → Mo* + F*", "values": "as above"}, {"step": "Mo* → Mo(s)", "values": "as above"}]}, "by_thermodynamics": {"about": "Each reactant's most favourable overall reaction by itself or with the film, whatever its rate, among the calculated solids and this network's gases, by rev-vdW-DF2's free energy at 300 °C.", "MoF6": "none", "HCHO": {"reaction": "5/2 Mo(s) + HCHO(g) → Mo2C(s) + 1/2 MoO2(s) + H2(g)", "electronic energy, and free energy at 200, 300 and 400 °C with each gas at 1 bar, in eV": {"rev-vdW-DF2": [-2.58, -2.44, -2.37, -2.32], "r²SCAN+rVV10": [-2.65, -2.51, -2.45, -2.39], "optB88-vdW": [-2.64, -2.5, -2.44, -2.39], "RPBE": [-1.71, -1.57, -1.51, -1.46]}, "agreement": "The functionals agree on the sign at 300 °C, where they differ by up to 0.94 eV, or 43% of its mean size."}}, "decomposition_in_the_gas": {"method": "Single points in Gaussian bases in our DFT code, on PBE0-D3(BJ) structures, for the single steps that a search with the learned potential OrbMol-v2 found likeliest. Saddles have transition-state theory's rates, and bonds that break without one a ceiling, from rejoining at every collision. The rates are for 10 Pa of the vapour in 100 Pa of N2, and are forward ones alone, so less is lost where the products rejoin. Surfaces, chains and routes of several steps aren't counted, and can be far faster. Against 5 measured rates of silanes' and aluminium alkyls' eliminations at high pressure, the rates were off by a mean factor of 18.1 in ωB97M-V, 19.8 in PBE0-D3(BJ) and 86.0 in r²SCAN-D4. As free-energy barriers, in ωB97M-V, 8 differences between them of over 0.2 eV (0.68 on average) were 29% off, and 100% had the right sign. So ωB97M-V missed our pass mark (tenfold, with differences under 50% off and 85% right in sign). No transition metal's rate was checked, nor the slowing at low pressure. These rates aren't in the simulation.", "MoF6": {"fastest_at_400_°C": "MoF6 → MoF5 + F", "log10 of a ceiling on the calculated channels' forward rate per second at 200, 300 and 400 °C": {"ωB97M-V": [-19.4, -12.8, -8.2], "PBE0-D3(BJ)": [-20.0, -13.2, -8.6], "r²SCAN-D4": [-26.0, -18.2, -12.8], "ωB97M(2)": [-21.4, -14.5, -9.6], "CCSD(T)": [-19.9, -13.2, -8.6]}}, "HCHO": {"fastest_at_400_°C": "HCHO → CO + H2", "log10 of the calculated channels' forward rate per second at 200, 300 and 400 °C": {"ωB97M-V": [-27.2, -20.6, -16.0], "PBE0-D3(BJ)": [-26.6, -20.1, -15.5], "r²SCAN-D4": [-25.1, -18.9, -14.5], "ωB97M(2)": [-28.1, -21.3, -16.5], "CCSD(T)": [-27.1, -20.5, -15.9]}}}}, "simulated_growth": {"about": "Simulated every 25 °C. Growth is the metal's atoms a nm² in the last cycle, and counts from 0.15. It's unlimited, as in chemical vapour deposition, if it's over 30 or if a dose of the precursor by itself still deposits over a quarter as much after 200 to 1,900 s of it, on the shared steps, which lack any traps or routes that this cycle's add. That deposit may then still be changing, by tenfold or more. What one reactant deposits otherwise is named at about that share, and etching is a net loss of the metal. Such rates assume an endless supply of gas. Self-limited growth needn't be saturated, since the cycle may clear the residues that stop a reactant by itself. A window is where growth is self-limited, the metal's share of the deposit is within 9 at.% of the film's, the precursor doesn't go on depositing with its residues, and no foreign solid is named. One is named only if it's favoured at the end of every dose (in unlimited growth, of the precursor's), among the elements and the incomplete set of compounds, nearly all binary, that were calculated. The face also has to hold over one atom a nm² of each of its foreign elements, even if only in whole ligands, so a solid may be favoured within a window too. Of several, the one that gains most for each of its atoms is named, though another may be more stable. All four functionals put every checked deposition from a halide, a carbonyl or RuO4 too far uphill, by about half of its enthalpy's mean size, so a lack of growth, or etching, may be false even where they agree.", "doubt": "Near or below the simulated amounts of O*, DFT's layers rebuild the face or react, so their saturation is unsure, and a real face may go on reacting.", "rev-vdW-DF2": {"outcomes": {"50 to 225 °C": "no growth of Mo, with solid C favoured", "250 to 650 °C": "no growth of Mo, with solid MoO2 favoured"}, "°C": [100, 150, 200, 250, 300, 350, 400], "Mo in a cycle": [0, 0, 0, 0, 0, 0, 0], "Mo from the precursor alone": [0, 0, 0, 0, 0, 0, 0], "at_400_°C_where_the_cycles_give_no_growth": {"left_on_each_nm2": {"O*": 14}}}, "r²SCAN+rVV10": {"outcomes": {"50 to 150 °C": "no growth of Mo, with solid MoF3 favoured", "175 to 200 °C": "no growth of Mo, with solid C favoured", "225 to 650 °C": "no growth of Mo, with solid MoO2 favoured"}, "°C": [100, 150, 200, 250, 300, 350, 400], "Mo in a cycle": [0, 0, 0, 0, 0, 0, 0], "Mo from the precursor alone": [0, 0, 0, 0, 0, 0, 0], "at_400_°C_where_the_cycles_give_no_growth": {"left_on_each_nm2": {"O*": 14}}}, "optB88-vdW": {"outcomes": {"50 to 75 °C": "no growth of Mo, with solid C favoured", "100 to 125 °C": "no growth of Mo, with solid MoF3 favoured", "150 to 200 °C": "no growth of Mo, with solid C favoured", "225 to 650 °C": "no growth of Mo, with solid MoO2 favoured"}, "°C": [100, 150, 200, 250, 300, 350, 400], "Mo in a cycle": [0, 0, 0, 0, 0, 0, 0], "Mo from the precursor alone": [0, 0, 0, 0, 0, 0, 0], "at_400_°C_where_the_cycles_give_no_growth": {"left_on_each_nm2": {"O*": 14}}}, "RPBE": {"outcomes": {"50 to 100 °C": "no growth of Mo, with solid MoF3 favoured", "125 to 175 °C": "no growth of Mo", "200 to 475 °C": "no growth of Mo, with solid C favoured", "500 °C": "etching, with solid C favoured", "525 °C": "no growth of Mo, with solid C favoured", "550 to 575 °C": "etching, with solid C favoured", "600 to 650 °C": "etching, with solid Mo2C favoured"}, "°C": [100, 150, 200, 250, 300, 350, 400], "Mo in a cycle": [0, 0, 0, 0, 0, 0, 0], "Mo from the precursor alone": [0, 0, 0, 0, 0, 0, 0], "still_changing_in_the_last_cycle": "425 °C", "at_400_°C_where_the_cycles_give_no_growth": {"left_on_each_nm2": {"O*": 6.9, "C2*": 3.4, "C*": 0.49}}}, "rev-vdW-DF2, if every adsorbate crowds every other": {"50 to 150 °C": "no growth of Mo, with solid C favoured", "175 to 200 °C": "no growth of Mo, with solid MoF3 favoured", "225 to 650 °C": "no growth of Mo, with solid MoO2 favoured"}, "rev-vdW-DF2, if a metal atom can join or leave the film with one halogen, as at a kink": {"50 to 225 °C": "no growth of Mo, with solid C favoured", "250 to 500 °C": "no growth of Mo, with solid MoO2 favoured", "525 to 650 °C": "etching"}}, "one_simulated_cycle": {"about": "Cycle 100 of rev-vdW-DF2's simulation at 400 °C, on each nm². Only the largest amounts are given.", "doses": [{"dose": "MoF6", "gases_given_off_less_taken_up": {}, "left_after_its_purge": {"O*": 14}}, {"dose": "HCHO", "gases_given_off_less_taken_up": {"HCHO(g)": -560, "CO(g)": 560, "H2(g)": 560}, "left_after_its_purge": {"O*": 14}}]}, "simulated_window_up_to_400_°C": {"rev-vdW-DF2": "none", "r²SCAN+rVV10": "none", "optB88-vdW": "none", "RPBE": "none", "agreement": "No functional has one.", "rev-vdW-DF2, if every adsorbate crowds every other": "none", "rev-vdW-DF2, if the steps whose tops weren't found have no barrier": "none", "rev-vdW-DF2, if a metal atom can join or leave the film with one halogen, as at a kink": "none"}}